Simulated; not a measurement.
{"formula": "MgV2O6", "space_group": "C2/m", "property": "band gap under pressure", "method": {"name": "r²SCAN+rVV10, from cells of slightly less and more volume with the shape and atoms relaxed, at 0 K", "program": "dft", "known_error": "In our tests of r²SCAN on nine mostly stiff crystals without moments, the gap's dE/d ln V was on average 1.0 eV from the measured one and its dE/dP 7 meV per GPa, though a soft crystal's error per GPa can be many times that."}, "notes": ["The remaining notes are on the crystal's structure and ground state.", "A crystal with this formula and space group has been made, but this one began from another, predicted structure, and needn't have the same arrangement of atoms.", "In our tests on thirteen oxides of pentavalent V, the gap in r²SCAN was from 13% narrower than the measured one to 30% wider, and more often wider."], "caution": "Some of these results are doubtful; see the notes after them.", "values": {"gap_slope_with_pressure_meV_per_GPa": 62.3, "gap_slope_with_log_volume_eV": -1.74, "least_direct_gap_slope_with_log_volume_eV": 0.09, "hydrostatic_bulk_modulus_GPa": 28.0}, "structure": {"cell": {"a": 10.234, "b": 3.146, "c": 6.967, "beta": 98.91}, "sites": [["Mg", "2a", 0, 0, 0], ["V", "4i", 0.3224, 0, 0.3064], ["O", "4i", 0.1845, 0, 0.1567], ["O", "4i", 0.1591, 0, 0.567], ["O", "4i", 0.444, 0, 0.1694]], "relaxed_in": "r²SCAN+rVV10", "starting_structure": "a calculated one from the Alexandria database"}, "ground_state": {"method": "r²SCAN+rVV10", "program": "dft", "energy_above_hull_meV_per_atom": 24, "band_gap_eV": 2.99, "magnetic_order": "none"}, "notes_on_the_results": {"notes": ["With 2% less and more volume (steps of 0.02 in ln V), and the shape and atoms relaxed, the pressure changes by +0.62 and −0.50 GPa, which is a bulk modulus of 28.0 GPa. Each 1% of volume changes a by 0.12%, b by −0.02% and c by 0.84%, and the angles too.", "The r²SCAN+rVV10 gap changes by +35 meV when squeezed and by −34 meV when stretched, so dE/d ln V is −1.74 eV and dE/dP is 62.3 meV per GPa.", "The least direct gap changes by −1 meV when squeezed and by +3 meV when stretched, so its dE/d ln V is 0.09 eV and its dE/dP is −3.4 meV per GPa. The two sides differ, so that slope is rough.", "A slope of under 1 eV in the volume is within the method's error, so even its sign is unsure.", "The remaining notes are on the crystal's structure and ground state.", "The crystal lies 24 meV per atom above another structure of this formula, one from the Materials Project in space group Pbcn."]}, "run_times": {"this_property": ["r²SCAN+rVV10 relaxation in a fixed cell, 9 runs (9 atoms, 384 k-points): from 8 s (1 step) to 18 s (5 steps) on 16 vCPUs (AMD EPYC), summing to 1.9 min.", "r²SCAN+rVV10 single point with band energies, 3 runs (9 atoms, 96 k-points): from 8 s (bands at 87 k-points) to 9 s (bands at 81 k-points) on 4 vCPUs (AMD EPYC), summing to 26 s.", "Together these used 32 vCPU-minutes."]}}